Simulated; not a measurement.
{"step": "Mo((CH3)3CN)2(N(CH3)2)2* → Mo((CH3)3CN)2(N(CH3)2)* + N(CH3)2*", "covered_by": "H*, 8 in the cell, or 4.6 a nm²", "face": "Mo(110)", "about": "Part of a network of reactions for the thermal atomic layer deposition of Mo on itself. The slab was cut from the crystal at rev-vdW-DF2's lattice (a = 3.149 Å), and is 6.7 Å thick, with its lowest 50% of atoms held. In rev-vdW-DF2's tests of this slab with Cl, CO and an adatom, a finer k-mesh than the energies' moved an energy of adsorption by up to 0.03 eV (1.5%), a wider cell (where the site was the same) by 0.02 eV (0.8%), and more held layers by 0.02 eV (0.9%), where the percentages are of those energies' mean size. ", "method": "Plane-wave PAW DFT in our DFT code. rev-vdW-DF2 made the structures and vibrations, from starts that learned potentials proposed, and r²SCAN+rVV10, optB88-vdW and RPBE are single points on those structures. optB88-vdW is close kin to rev-vdW-DF2, so their agreement shows little. RPBE has no dispersion, so it binds large fragments too weakly, to the slab and to each other. A star marks what is adsorbed. Energies are electronic, with no zero-point energy unless they say so. PET-MAD ran with D3 dispersion. The slab is Mo100, with its lowest 50 atoms held, in a cell of 1.75 nm² by 25 Å, with a dipole correction. Its k-mesh is 2×2 shifted for structures and 3×3 for energies, which are extrapolated from a Gaussian smearing of 0.2 eV. Each energy had a search for lower electronic states. rev-vdW-DF2's also tested for a magnet, and the other methods have spin only where it found one. In a bond or a structure the slab's atoms are marked (s) and the layer's (l), and z is from the slab's highest atom under the layer alone. Atoms count as bonded within 1.22 times the sum of their covalent radii plus 0.1 Å, and hollows of different stacking aren't told apart. Wavenumbers are with the slab held still, so by the reduced mass the stretch of a bond to one of its atoms is too low, by up to about half where that atom is much the lighter. The layer is held still too, so the stretch of a heavy atom's bond to one of its light atoms can be several times too low. The layer's copies are spectators, and whatever the equation names is added to them. Every structure has that same count, which stay whole on the slab but are arranged anew, and its energy is taken against the layer alone, as its own search arranged it, which needn't be the lowest way. What is added can squeeze the spectators into the rest of a small cell, which can cost more than on a wide face at this coverage. Only a metal atom that is added, bare or in a complex, may bond to spectators, and not if one of its ligands is their like. Any other bond to one counts as another species, and so as another step. Whether such a layer would form, or last at a process's temperature, isn't tested here. Each reactant and product is at its lowest found, in a cell of its own with the whole layer. But Mo((CH3)3CN)2(N(CH3)2)2* was sought by landing the free molecule, so a lower form may lie behind a barrier. A path may pass through such a form, and the values still count from the given one.", "the_layer_alone_in_rev-vdW-DF2": {"copies_by_their_bonds": {"H to 3 Mo": 8}}, "search": "The learned potential PET-MAD began 18 scans and 40 guesses with the bonds half made, tried tops in 64 further arrangements of the spectators, and refined the lowest. DFT tried 3 of its lowest paths, and a lower one may exist. Moves between sites, of the spectators too, are taken to be faster than the step.", "known_errors": ["Against 15 barriers of small molecules on Ru, Rh, Ir and NiAl, derived from measurements (three are those of functionals that match molecular beams, one of them RPBE), the mean absolute error was 0.41 eV (46% of the mean size) in rev-vdW-DF2, 0.50 (55%) in r²SCAN+rVV10, 0.35 (39%) in optB88-vdW and 0.16 (18%) in RPBE. On average rev-vdW-DF2 put the 7 from the gas 0.56 eV (77%) too low, the 5 splittings on the surface 0.29 eV (31%) too low and the 3 recombinations 0.28 eV (22%) too high. In rev-vdW-DF2, 29 differences between them of over 0.2 eV (0.87 on average) were 58% off, and 86% had the right sign. So rev-vdW-DF2 missed our pass mark (0.2 eV and 25%, with differences under 50% off and 85% right in sign). RPBE met it. Trends between faces are barely tested. No measured case had a halogen, a precursor or a large ligand, or was on Mo or a silicide.", "In all 26 whole reactions that were checked against tabulated enthalpies (of metal halides, carbonyls and RuO₄), all four methods put the way from the gaseous precursor to the film too far uphill, by a mean 1.6 to 1.9 eV a molecule (47% to 57% of the mean size). Their spread doesn't show this error, and how it's shared among the steps is unknown.", "That check is of clean faces. Among spectators only two values were checked, water's binding among O on Ru and CO's barrier to burning among O on Rh (with 0.44 of a layer, against the measured 0.5), and the mean absolute error was 0.18 eV (20% of the mean size) in rev-vdW-DF2, 0.33 (37%) in r²SCAN+rVV10, 0.18 (21%) in optB88-vdW and 0.27 (30%) in RPBE. These are too few for a pass.", "A lower arrangement may exist. A fragment that is no step's reactant has seldom had such a start.", "Of 161 random states and tops on covered faces, a search twice as long from another seed found one lower by over 0.1 eV for 29 (18%), by 1.12 eV at most, and only a higher one for 25. It found one for 1 of the 2 that had none.", "In 14 random cases with no spin in the narrower cells, VASP's r²SCAN+rVV10 gave the saddles' heights over their two ends within 0.008 eV of this program's on average (1.0% of their mean size), and 0.04 eV at worst."], "outcome": "The top is a saddle that was converged on DFT's forces, with a negative curvature along its mode. DFT relaxations from its two sides gave the structures before and after it. Those could stop at 0.05 eV/Å, so either may be a shelf and no true minimum.", "top_above_the_reactants_eV": {"covered": {"rev-vdW-DF2": 0.69, "r²SCAN+rVV10": 0.72, "optB88-vdW": 0.65, "RPBE": 0.63, "range": "0.09 eV, 13% of their mean size (0.07 eV without RPBE)"}, "clean": {"rev-vdW-DF2": 0.71, "r²SCAN+rVV10": 0.74, "optB88-vdW": 0.68, "RPBE": 0.64}}, "top_above_the_free_molecule_eV": {"covered": {"rev-vdW-DF2": -3.91, "r²SCAN+rVV10": -4.52, "optB88-vdW": -3.96, "RPBE": 0.3, "range": "4.82 eV, 152% of their mean size (0.61 eV without RPBE)", "signs": "differ, but only by RPBE's"}, "clean": {"rev-vdW-DF2": -3.97, "r²SCAN+rVV10": -4.54, "optB88-vdW": -4.01, "RPBE": 0.21}}, "rise_of_the_top_from_the_clean_face_eV": {"rev-vdW-DF2": 0.05, "r²SCAN+rVV10": 0.02, "optB88-vdW": 0.05, "RPBE": 0.09, "range": "0.07 eV, of values near zero (0.03 eV without RPBE)", "signs": "too near zero to tell"}, "entrance": "PET-MAD pressed the molecule through the layer onto the slab and lifted it off in several ways, and DFT relaxed only the highest point of the lowest one or two, with the height of its centre held and springs that keep its bonds from stretching far, which can raise it. A point whose layer then moved by over 0.8 Å is passed over, so the easiest way in may be lower. It lay 3.0 Å from the slab, and at -0.63 eV against the free molecule in rev-vdW-DF2. So no clear barrier over the gas was seen, but the potential may hide one further in.", "rates": {"about": "By transition-state theory, at kT/h over the highest in free energy of the top and the two sides, with no tunnelling, diffusion or count of equivalent paths. Where two fragments meet, a constant is per site, and is to be multiplied by both coverages. The adsorbate's atoms vibrate harmonically on a rigid slab, with imaginary modes and those under 50 cm⁻¹ raised to that, which understates the entropy of what is loosely bound. They leave out the layer's own vibrations and the entropy of its arrangements. The products apart have no energy here, so no rise to them is counted.", "°C": [200, 300, 400], "forward": {"rev-vdW-DF2_zero_point_change_to_the_top_eV": -0.03, "rev-vdW-DF2_prefactor_over_the_top_at_300_°C_per_s": "1.0e+13", "log10_rate_constant_per_s": {"rev-vdW-DF2": [5.9, 7.2, 8.1], "r²SCAN+rVV10": [5.6, 7.0, 7.9], "optB88-vdW": [6.3, 7.5, 8.4], "RPBE": [6.6, 7.7, 8.6], "range": [1.0, 0.7, 0.7], "range_without_RPBE": [0.7, 0.5, 0.5]}}, "from_the_gas": {"about": "Of an ideal gas that is trapped at every collision, and then either leaves or takes this step, on 15 sites a nm². It assumes a free way to where the path begins, which may be a ready hole in the layer, so the real chance may be orders of magnitude lower.", "collisions_per_site_and_s_at_10_Pa": [4500.0, 4100.0, 3700.0], "log10_chance_per_collision_if_the_way_in_is_free": {"rev-vdW-DF2": [0.0, 0.0, 0.0], "r²SCAN+rVV10": [0.0, 0.0, 0.0], "optB88-vdW": [0.0, 0.0, 0.0], "RPBE": [-13.7, -13.2, -12.8], "range": [13.7, 13.2, 12.8], "range_without_RPBE": [0.0, 0.0, 0.0]}}}, "in_rev-vdW-DF2": {"apart": {"Mo((CH3)3CN)2(N(CH3)2)2*": "Mo to 4 Mo; N to 1 Mo (×4)"}, "along_the_path": {"before": {"eV_against_the_top_on_the_structures_mesh": -0.7, "parting_Mo1–N43_Å": 2.19, "bonded": "Mo to 4 Mo; N to 1 Mo (×4)"}, "top": {"eV_against_the_top_on_the_structures_mesh": 0.0, "parting_Mo1–N43_Å": 2.79, "bonded": "Mo to 4 Mo; N to 1 Mo (×3); N to 2 Mo"}, "after": {"eV_against_the_top_on_the_structures_mesh": -0.2, "parting_Mo1–N43_Å": 3.4, "bonded": "Mo to 4 Mo; N to 1 Mo (×3); H to 1 Mo (×2); N to 2 Mo"}}, "at_the_top": {"bonds_to_the_slab_Å": {"Mo1–Mo(s)": [2.65, 2.68, 2.81, 2.83], "N15–Mo(s)": [2.0], "N29–Mo(s)": [1.99], "N34–Mo(s)": [2.19], "N43–Mo(s)": [2.24, 2.6]}, "own_bonds_Å": {"C2–C6": 1.54, "C6–C7": 1.54, "C6–C11": 1.54, "Mo1–N15": 2.04, "C6–N15": 1.49, "C16–C20": 1.54, "C20–C21": 1.54, "C20–C25": 1.54, "Mo1–N29": 2.04, "C20–N29": 1.49, "Mo1–N34": 2.16, "C30–N34": 1.47, "N34–C35": 1.46, "C39–N43": 1.47, "N43–C44": 1.47}, "bader_charge_e": -1.63, "bader_charges_e": {"Mo1": 1.09, "C2": 0.02, "C6": 0.35, "C7": 0.01, "C11": 0.02, "N15": -1.13, "C16": 0.01, "C20": 0.35, "C21": 0.02, "C25": 0.01, "N29": -1.13, "C30": 0.28, "N34": -1.09, "C35": 0.27, "C39": 0.3, "N43": -1.11, "C44": 0.29}, "work_function_eV": {"the_layer_alone": 4.85, "with_it": 3.56}, "wavenumbers_cm-1": "233i 62 67 70 74 86 93 105 113 123 146 175 175 183 187 194 198 201 202 211 218 227 241 242 246 258 266 267 276 285 295 298 331 340 353 361 364 372 399 404 439 484 487 497 521 524 525 533 548 763 768 881 883 883 887 892 904 906 909 928 931 986 992 997 999 1000 1010 1056 1064 1091 1105 1105 1116 1136 1140 1166 1169 1172 1175 1187 1190 1316 1324 1326 1330 1340 1352 1353 1355 1358 1378 1392 1396 1398 1403 1406 1408 1415 1416 1417 1423 1427 1434 1436 1438 1439 1446 1459 1470 1473 1481 2776 2786 2808 2829 2860 2868 2869 2869 2880 2885 2899 2903 2904 2912 2915 2921 2927 2942 2974 2982 2984 2984 2991 2992 2997 2999 3058 3061 3065 3070", "to_the_nearest_spectators_Å": ["H18–H(l) 2.30", "H24–H(l) 2.37", "H13–H(l) 2.42"], "structure_Å": "Mo1 0.00 0.00 2.09; C2 -2.48 3.21 3.47; H3 -3.15 3.54 4.28; H4 -2.92 3.57 2.52; H5 -1.52 3.70 3.62; C6 -2.41 1.67 3.47; C7 -1.71 1.18 4.74; H8 -1.71 0.08 4.81; H9 -2.21 1.57 5.64; H10 -0.66 1.52 4.77; C11 -3.88 1.21 3.48; H12 -4.00 0.12 3.60; H13 -4.39 1.52 2.55; H14 -4.41 1.70 4.31; N15 -1.68 1.14 2.28; C16 3.77 -1.36 3.57; H17 3.94 -0.28 3.71; H18 4.28 -1.68 2.65; H19 4.26 -1.87 4.41; C20 2.28 -1.75 3.53; C21 2.25 -3.29 3.58; H22 1.26 -3.69 3.78; H23 2.92 -3.64 4.38; H24 2.62 -3.71 2.63; C25 1.56 -1.18 4.76; H26 2.03 -1.54 5.69; H27 0.51 -1.49 4.78; H28 1.60 -0.08 4.77; N29 1.61 -1.23 2.30; C30 0.74 3.02 2.66; H31 0.61 3.01 3.76; H32 -0.25 3.22 2.21; H33 1.44 3.84 2.42; N34 1.27 1.74 2.16; C35 2.65 1.66 2.65; H36 2.69 1.58 3.76; H37 3.21 2.58 2.37; H38 3.15 0.77 2.23; C39 -0.95 -3.29 2.60; H40 0.02 -3.56 2.13; H41 -1.56 -4.20 2.72; H42 -0.69 -2.92 3.61; N43 -1.65 -2.24 1.83; C44 -2.83 -1.87 2.61; H45 -2.55 -1.45 3.60; H46 -3.40 -1.05 2.11; H47 -3.51 -2.72 2.78; Mo(s) -1.74 1.28 0.28; Mo(s) -0.88 -1.29 -0.05; Mo(s) 1.01 1.38 0.02; Mo(s) 1.82 -1.25 0.32; Mo(s) -2.61 -3.78 -0.02; H(l) 5.88 -2.13 1.06; H(l) 4.08 -4.71 1.06; H(l) -5.96 0.42 1.06"}}, "run_times": ["a search for a fragment's layers with the learned potential PET-MAD (142 atoms): 2,122 s on 16 vCPUs (AMD EPYC).", "anneals by molecular dynamics, and relaxations with a learned potential, and not DFT (108 atoms): 107 s on one shared H100.", "relaxations with a learned potential, and not DFT (108 atoms): 2 s on one shared H100.", "rev-vdW-DF2 relaxation of a slab in our DFT code, 4 runs (108 atoms): 71 to 119 s each on 16 vCPUs (AMD EPYC).", "rev-vdW-DF2 single point on a slab in our DFT code, with a search for lower electronic states, 3 runs (108 to 155 atoms): 48 to 617 s each on 16 vCPUs (AMD EPYC).", "a search for a fragment's poses with the learned potential PET-MAD (147 atoms): 1,526 s on 16 vCPUs (AMD EPYC).", "a search for a step's saddles with the learned potential PET-MAD, 2 runs (147 to 155 atoms): 1,237 to 1,340 s each on 16 vCPUs (AMD EPYC).", "a search for a fragment's poses among spectators with the learned potential PET-MAD (155 atoms): 1,338 s on 16 vCPUs (AMD EPYC).", "rev-vdW-DF2 search for a saddle and its ends in our DFT code, with the learned potential PET-MAD choosing the steps (155 atoms): 1,642 s on 16 vCPUs (AMD EPYC).", "a run of our DFT code that needed more memory (108 atoms): 444 s on 16 vCPUs (AMD EPYC).", "rev-vdW-DF2 single point on a slab in our DFT code, with a search for lower electronic states (108 atoms): 205 s on 32 vCPUs (AMD EPYC).", "r²SCAN+rVV10 single point on a slab in our DFT code, with a search for lower electronic states, 2 runs (108 to 155 atoms): 216 to 405 s each on 16 vCPUs (AMD EPYC).", "optB88-vdW single point on a slab in our DFT code, with a search for lower electronic states, 2 runs (108 to 155 atoms): 85 to 116 s each on 16 vCPUs (AMD EPYC).", "RPBE single point on a slab in our DFT code, with a search for lower electronic states, 2 runs (108 to 155 atoms): 67 to 90 s each on 16 vCPUs (AMD EPYC).", "rev-vdW-DF2 force constants of an adsorbate by finite differences in our DFT code, 8 runs (155 atoms): 1,088 to 1,555 s each on 16 vCPUs (AMD EPYC)."]}